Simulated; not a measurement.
{"material": "amorphous Dy₀.₉Zr₀.₁O₁.₅₅ on InSb", "family": "amorphous insulators on silicon, germanium and other cubic channels", "design": {"channel": "InSb", "host": "Dy", "guest": "Zr", "share": 0.1, "nitrogen": 0}, "what": "one periodic stack of amorphous Dy₀.₉Zr₀.₁O₁.₅₅ and InSb(001), with two interfaces", "formula": "Dy60In48Zr7O116Sb40", "method": "A stack is periodic, with two abrupt interfaces on InSb(001), and has no native oxide, interlayer, hydrogen or fixed charge. Both of the channel's faces end in In. The insulator has just enough extra anions to take the electrons of the faces' cut bonds. The insulator was melted and quenched between the faces by the learned potential PET-MAD, with every mass set to 25 u, under restraints that keep the channel whole, its back bonds free of anions, the anions apart and the film unpolarised. Then r²SCAN relaxed it for up to about eight steps at one k-point, with the channel's inner planes held, and lined up the two sides by the potentials at their atoms. The insulator's edges are medians over 6 cells of the glass alone, which PET-MAD quenched and r²SCAN relaxed. They are from PBE0 with 1/ε∞ of exact exchange, in one snapshot of PET-MAD's zero-point and 300 K vibrations. The channel's edges are HSE06's at r²SCAN's lattice, with the valence edge raised as spin–orbit coupling raises r²SCAN's. The code is our DFT code, but for the channel's lattice and spin–orbit shift and the glass's ε∞, which are VASP's.", "check_against_measurements": {"summary": "This method failed its check, against internal photoemission from one group on 12 channels and photoemission from seven groups on silicon. Between channels, a change in the insulator's conduction edge over the channel's valence edge was 0.68 eV off (root mean square), where 0.5 was allowed and predicting no change gives 0.70. A change of insulator was 0.69 eV off for electrons, against 0.64, and 0.87 for holes, against 0.92. Without silica, both were about twice as far off as predicting no change. Against internal photoemission, the conduction edges of insulators other than silica lay 0.5 eV too low on silicon, on average, and 0.5 eV too high on germanium. Barriers for holes were 0.7 eV too high on average, and Al₂O₃'s and HfO₂'s on silicon 0.9 to 2.3 eV too high. Nine of the alloy channels weren't compared, SiGe among them. The channel's gap, which the barrier for electrons subtracts, is unchecked, as are the density, the permittivity and the bonds.", "properties": {}}, "known_limit": "Where our DFT code holds a lanthanide's 4f shell in the core, it uses pslibrary's PAW files with an added f projector. That projector was set by agreement with VASP, so a repeat in VASP isn't wholly independent.", "caveats": ["The potential feels no long-range field, and it sets where the ions near the interface end up, and so the interface's dipole. Melting eight pairs again in r²SCAN moved their mean barriers by up to 0.7 eV, and the standard errors leave that out.", "A stack has a gap if r²SCAN gives it over 0.3 eV at its one k-point. The others are averaged in, and the mean is unsound if they are the majority.", "The learned potential treated Dy as Y. DFT has Dy with its 4f shell in the core, so the edges leave out any 4f levels.", "By our own rule, a cell is partly crystallised if its cations' strongest Bragg peak is over half a perfect crystal's. Glassy ones have 0.15 to 0.4 of it, and some lie between.", "The hybrid's gaps of these glasses can miss those of real films by about 2 eV either way. Silica's is 9.9 eV against a measured 8.9 (Afanas'ev and Stesmans, 2000)."], "caution": "Some of these results are doubtful; see the notes after them.", "this_stack": {"electron_barrier_ev": 3.159, "hole_barrier_ev": 2.164, "r2scan_gap_at_one_k_point_ev": 0.987}, "mean_of_all_stacks": {"electron_barrier_ev": 2.886, "hole_barrier_ev": 2.437, "percent_with_a_gap": 100.0}, "partly_crystallised": false, "strongest_bragg_peak_of_the_cations": 0.176, "mean_atom_of_the_channel_faces": {"bonds_to_insulator_anions": 2.125, "bonds_to_insulator_cations": 0.062, "bonds_along_the_face": 0.0, "share_with_under_four_bonds": 0.0}, "largest_force_left_ev_angstrom": 0.138, "quench_ps": 13.8, "structure_from_learned_potential": {"lattice_angstrom": [[13.113, 0.0, 0.0], [0.0, 13.113, 0.0], [0.0, 0.0, 34.066]], "sites_fractional": [["In", 0.9783, 0.9853, 0.4869], ["In", 0.2342, 0.2623, 0.4754], ["In", 0.0336, 0.5559, 0.4697], ["In", 0.2408, 0.7456, 0.4743], ["In", 0.5203, 0.0562, 0.4785], ["In", 0.7491, 0.2443, 0.4796], ["In", 0.462, 0.4159, 0.4954], ["In", 0.7869, 0.7693, 0.4914], ["Sb", 0.1193, 0.3901, 0.4269], ["Sb", 0.368, 0.1374, 0.4314], ["Sb", 0.1198, 0.8865, 0.4337], ["Sb", 0.3852, 0.6118, 0.4395], ["Sb", 0.6175, 0.3771, 0.4378], ["Sb", 0.8782, 0.1209, 0.4338], ["Sb", 0.6249, 0.8783, 0.4432], ["Sb", 0.8674, 0.6416, 0.4312], ["In", 0.9977, 0.2484, 0.3846], ["In", 0.2484, 0.0, 0.3843], ["In", 0.0045, 0.7574, 0.384], ["In", 0.2612, 0.5111, 0.3843], ["In", 0.5029, 0.2548, 0.384], ["In", 0.7474, 0.9945, 0.3876], ["In", 0.4974, 0.7478, 0.3896], ["In", 0.7462, 0.5015, 0.3859], ["Sb", 0.125, 0.125, 0.3368], ["Sb", 0.375, 0.375, 0.3368], ["Sb", 0.125, 0.625, 0.3368], ["Sb", 0.375, 0.875, 0.3368], ["Sb", 0.625, 0.125, 0.3368], ["Sb", 0.875, 0.375, 0.3368], ["Sb", 0.625, 0.625, 0.3368], ["Sb", 0.875, 0.875, 0.3368], ["In", 0.0, 0.0, 0.2887], ["In", 0.25, 0.25, 0.2887], ["In", 0.0, 0.5, 0.2887], ["In", 0.25, 0.75, 0.2887], ["In", 0.5, 0.0, 0.2887], ["In", 0.75, 0.25, 0.2887], ["In", 0.5, 0.5, 0.2887], ["In", 0.75, 0.75, 0.2887], ["Sb", 0.125, 0.375, 0.2406], ["Sb", 0.375, 0.125, 0.2406], ["Sb", 0.125, 0.875, 0.2406], ["Sb", 0.375, 0.625, 0.2406], ["Sb", 0.625, 0.375, 0.2406], ["Sb", 0.875, 0.125, 0.2406], ["Sb", 0.625, 0.875, 0.2406], ["Sb", 0.875, 0.625, 0.2406], ["In", 0.0, 0.25, 0.1925], ["In", 0.25, 0.0, 0.1925], ["In", 0.0, 0.75, 0.1925], ["In", 0.25, 0.5, 0.1925], ["In", 0.5, 0.25, 0.1925], ["In", 0.75, 0.0, 0.1925], ["In", 0.5, 0.75, 0.1925], ["In", 0.75, 0.5, 0.1925], ["Sb", 0.125, 0.125, 0.1443], ["Sb", 0.375, 0.375, 0.1443], ["Sb", 0.125, 0.625, 0.1443], ["Sb", 0.375, 0.875, 0.1443], ["Sb", 0.625, 0.125, 0.1443], ["Sb", 0.875, 0.375, 0.1443], ["Sb", 0.625, 0.625, 0.1443], ["Sb", 0.875, 0.875, 0.1443], ["In", 0.9979, 0.0019, 0.0969], ["In", 0.2567, 0.245, 0.0934], ["In", 0.9994, 0.5004, 0.095], ["In", 0.2528, 0.7474, 0.0978], ["In", 0.4936, 0.01, 0.0946], ["In", 0.7524, 0.2468, 0.0937], ["In", 0.5027, 0.4955, 0.0975], ["In", 0.7614, 0.7436, 0.0965], ["Sb", 0.1321, 0.3749, 0.0434], ["Sb", 0.3829, 0.1369, 0.038], ["Sb", 0.141, 0.8873, 0.0523], ["Sb", 0.3606, 0.6069, 0.0485], ["Sb", 0.623, 0.3787, 0.0468], ["Sb", 0.8812, 0.1191, 0.0444], ["Sb", 0.6402, 0.8857, 0.0554], ["Sb", 0.8935, 0.6325, 0.0448], ["In", 0.0299, 0.229, 0.9969], ["In", 0.2384, 0.0148, 0.9958], ["In", 0.0366, 0.7622, 0.0004], ["In", 0.2699, 0.4654, 0.9891], ["In", 0.4856, 0.2956, 0.9892], ["In", 0.7897, 0.9531, 0.9985], ["In", 0.5216, 0.7296, 0.025], ["In", 0.7391, 0.5238, 0.0042], ["O", 0.8163, 0.4825, 0.7738], ["Dy", 0.0782, 0.6665, 0.56], ["O", 0.1371, 0.7389, 0.952], ["O", 0.4059, 0.91, 0.8476], ["O", 0.6306, 0.6409, 0.9914], ["O", 0.3305, 0.1706, 0.5918], ["Dy", 0.8524, 0.5195, 0.5566], ["O", 0.5563, 0.6448, 0.5707], ["O", 0.1348, 0.1163, 0.9648], ["O", 0.2446, 0.8023, 0.6762], ["Dy", 0.7277, 0.4255, 0.6462], ["O", 0.001, 0.4899, 0.8853], ["O", 0.8269, 0.0227, 0.945], ["Dy", 0.0059, 0.185, 0.6522], ["Dy", 0.5004, 0.0144, 0.7214], ["Dy", 0.8333, 0.9817, 0.6698], ["O", 0.3626, 0.0111, 0.7602], ["Zr", 0.6129, 0.6245, 0.6793], ["Dy", 0.4351, 0.713, 0.8532], ["Dy", 0.5835, 0.4594, 0.8496], ["O", 0.5712, 0.0014, 0.892], ["O", 0.2182, 0.5342, 0.6618], ["Dy", 0.3993, 0.5173, 0.7554], ["Dy", 0.1164, 0.606, 0.8994], ["O", 0.8522, 0.2957, 0.5211], ["Dy", 0.4244, 0.931, 0.9106], ["Dy", 0.4083, 0.7863, 0.6598], ["O", 0.1497, 0.7682, 0.7541], ["Dy", 0.4661, 0.273, 0.7999], ["Dy", 0.3477, 0.9388, 0.5573], ["O", 0.3621, 0.423, 0.6079], ["Dy", 0.9496, 0.7487, 0.8418], ["O", 0.9143, 0.8537, 0.9857], ["Dy", 0.696, 0.7221, 0.8521], ["Dy", 0.834, 0.2239, 0.581], ["Dy", 0.9429, 0.4883, 0.8148], ["O", 0.0111, 0.4225, 0.7485], ["Dy", 0.5778, 0.9325, 0.624], ["O", 0.8831, 0.41, 0.6652], ["O", 0.3501, 0.4201, 0.7014], ["Zr", 0.5148, 0.7761, 0.763], ["O", 0.8864, 0.0896, 0.8678], ["Dy", 0.2723, 0.1565, 0.7422], ["Dy", 0.1646, 0.4204, 0.7153], ["O", 0.5868, 0.9248, 0.7616], ["O", 0.4806, 0.1204, 0.8297], ["O", 0.5665, 0.7977, 0.8185], ["O", 0.6591, 0.0224, 0.6747], ["Dy", 0.1815, 0.6491, 0.8017], ["Dy", 0.0372, 0.0269, 0.7431], ["O", 0.0455, 0.8007, 0.5977], ["O", 0.6579, 0.2881, 0.6924], ["O", 0.7059, 0.5105, 0.7089], ["Dy", 0.9678, 0.776, 0.7479], ["Dy", 0.3096, 0.7267, 0.9581], ["Dy", 0.0218, 0.4582, 0.6305], ["O", 0.745, 0.6283, 0.6457], ["O", 0.9563, 0.6914, 0.9055], ["O", 0.2791, 0.9101, 0.9525], ["Dy", 0.2109, 0.3418, 0.817], ["O", 0.5861, 0.2645, 0.9459], ["O", 0.1654, 0.2868, 0.7549], ["O", 0.6217, 0.0804, 0.5949], ["O", 0.1895, 0.01, 0.699], ["Dy", 0.495, 0.1894, 0.5757], ["O", 0.747, 0.6868, 0.9159], ["O", 0.549, 0.4963, 0.6477], ["O", 0.2986, 0.2017, 0.8061], ["O", 0.4612, 0.0475, 0.5354], ["Dy", 0.5465, 0.4791, 0.5812], ["Dy", 0.2592, 0.8916, 0.7367], ["O", 0.8006, 0.8602, 0.8651], ["O", 0.5191, 0.3363, 0.545], ["Dy", 0.4742, 0.2995, 0.6963], ["O", 0.8278, 0.1479, 0.6481], ["O", 0.0116, 0.6392, 0.7948], ["O", 0.7992, 0.6803, 0.5412], ["Dy", 0.0439, 0.0309, 0.8395], ["O", 0.3964, 0.6843, 0.7883], ["Zr", 0.2804, 0.4625, 0.5583], ["O", 0.8125, 0.4538, 0.9589], ["O", 0.452, 0.5551, 0.8724], ["Dy", 0.0242, 0.3319, 0.54], ["O", 0.0068, 0.5039, 0.5263], ["Dy", 0.9101, 0.7045, 0.6517], ["O", 0.1696, 0.0132, 0.7833], ["Dy", 0.3171, 0.0394, 0.8232], ["O", 0.0233, 0.5736, 0.6805], ["O", 0.8885, 0.9412, 0.7305], ["Dy", 0.8433, 0.5489, 0.9044], ["Dy", 0.1194, 0.8943, 0.6451], ["O", 0.1028, 0.6834, 0.4962], ["Dy", 0.2442, 0.2977, 0.6312], ["O", 0.984, 0.1236, 0.7914], ["O", 0.158, 0.1538, 0.6316], ["O", 0.8085, 0.7698, 0.7921], ["O", 0.8379, 0.2737, 0.7713], ["O", 0.856, 0.8999, 0.515], ["Dy", 0.8687, 0.8236, 0.9252], ["O", 0.215, 0.3184, 0.884], ["O", 0.0501, 0.9906, 0.5406], ["O", 0.6937, 0.1872, 0.8861], ["O", 0.9578, 0.5997, 0.5995], ["Zr", 0.3707, 0.5295, 0.6561], ["Dy", 0.929, 0.9244, 0.5799], ["O", 0.3706, 0.6538, 0.6223], ["O", 0.3067, 0.3781, 0.5075], ["O", 0.8519, 0.3334, 0.8704], ["Dy", 0.6943, 0.3672, 0.752], ["O", 0.2091, 0.5325, 0.8503], ["O", 0.715, 0.0433, 0.8219], ["Dy", 0.7405, 0.3233, 0.9232], ["O", 0.5825, 0.7629, 0.6504], ["Zr", 0.6652, 0.1745, 0.6504], ["Dy", 0.1591, 0.6674, 0.6973], ["Dy", 0.138, 0.1111, 0.5696], ["Dy", 0.558, 0.9753, 0.825], ["O", 0.6166, 0.6954, 0.7335], ["O", 0.4587, 0.1821, 0.7403], ["O", 0.317, 0.8054, 0.5231], ["Dy", 0.9702, 0.0823, 0.925], ["O", 0.5601, 0.7586, 0.8929], ["O", 0.7071, 0.8651, 0.9542], ["O", 0.3141, 0.2147, 0.6825], ["O", 0.6476, 0.1342, 0.5034], ["O", 0.6286, 0.596, 0.8148], ["Dy", 0.3422, 0.4429, 0.8906], ["O", 0.37, 0.3736, 0.9586], ["Dy", 0.3071, 0.073, 0.6462], ["O", 0.8638, 0.6737, 0.7188], ["O", 0.4429, 0.6239, 0.697], ["Dy", 0.2249, 0.1597, 0.9078], ["O", 0.8327, 0.0599, 0.568], ["O", 0.1032, 0.3377, 0.6635], ["Dy", 0.7419, 0.6286, 0.7682], ["O", 0.5107, 0.2045, 0.6427], ["O", 0.4657, 0.3311, 0.867], ["O", 0.0076, 0.1716, 0.7161], ["O", 0.5228, 0.3963, 0.7497], ["O", 0.4727, 0.7823, 0.9675], ["O", 0.1547, 0.3894, 0.5816], ["Zr", 0.6238, 0.7443, 0.945], ["O", 0.6405, 0.3163, 0.811], ["O", 0.38, 0.0973, 0.9115], ["O", 0.6594, 0.8708, 0.5732], ["O", 0.4379, 0.9715, 0.6619], ["Dy", 0.0122, 0.3187, 0.8859], ["O", 0.0739, 0.1595, 0.8818], ["O", 0.1233, 0.7387, 0.8564], ["Dy", 0.7003, 0.006, 0.5423], ["Zr", 0.99, 0.266, 0.7649], ["O", 0.1389, 0.2156, 0.5191], ["O", 0.4337, 0.8476, 0.5951], ["O", 0.0099, 0.9232, 0.899], ["O", 0.9552, 0.2486, 0.944], ["O", 0.221, 0.5584, 0.7478], ["O", 0.919, 0.3869, 0.5873], ["O", 0.2573, 0.5588, 0.9393], ["O", 0.8391, 0.6107, 0.8431], ["O", 0.3558, 0.4118, 0.8011], ["O", 0.6972, 0.285, 0.6102], ["O", 0.0024, 0.2035, 0.5841], ["O", 0.2314, 0.6034, 0.5614], ["O", 0.2037, 0.0072, 0.8708], ["O", 0.6914, 0.4608, 0.8942], ["Dy", 0.4004, 0.6908, 0.5619], ["Dy", 0.8968, 0.5065, 0.7152], ["Dy", 0.7388, 0.0209, 0.8901], ["O", 0.0291, 0.7902, 0.6864], ["O", 0.7099, 0.4919, 0.5851], ["Dy", 0.7834, 0.2134, 0.8316], ["Dy", 0.6898, 0.7142, 0.5911], ["O", 0.4215, 0.8422, 0.7237], ["O", 0.3233, 0.7676, 0.8992], ["O", 0.975, 0.896, 0.803], ["O", 0.9882, 0.0032, 0.6397], ["Dy", 0.166, 0.8609, 0.9003], ["O", 0.2289, 0.9715, 0.6009], ["Dy", 0.8115, 0.9337, 0.7924], ["O", 0.4189, 0.5275, 0.5382], ["O", 0.0348, 0.337, 0.8202], ["O", 0.8326, 0.8477, 0.6305], ["Dy", 0.5218, 0.1803, 0.8919]]}, "structure_after_r2scan": {"lattice_angstrom": [[13.113, 0.0, 0.0], [0.0, 13.113, 0.0], [0.0, 0.0, 34.066]], "sites_fractional": [["In", 0.9644, 0.973, 0.4895], ["In", 0.2265, 0.2503, 0.4767], ["In", 0.0261, 0.5426, 0.4701], ["In", 0.2336, 0.7353, 0.4759], ["In", 0.5149, 0.0432, 0.4788], ["In", 0.7441, 0.2307, 0.4793], ["In", 0.4526, 0.4018, 0.4971], ["In", 0.7754, 0.7563, 0.4928], ["Sb", 0.1184, 0.3825, 0.4271], ["Sb", 0.3653, 0.1323, 0.4317], ["Sb", 0.1155, 0.8813, 0.4359], ["Sb", 0.3811, 0.6056, 0.4401], ["Sb", 0.6143, 0.3712, 0.4397], ["Sb", 0.8764, 0.1122, 0.4335], ["Sb", 0.6197, 0.8691, 0.4426], ["Sb", 0.8648, 0.6368, 0.4311], ["In", 0.9943, 0.2446, 0.3848], ["In", 0.2437, 0.995, 0.3852], ["In", 0.0023, 0.7544, 0.3846], ["In", 0.2578, 0.5072, 0.3846], ["In", 0.5011, 0.2527, 0.3848], ["In", 0.7422, 0.9889, 0.3879], ["In", 0.4924, 0.7428, 0.3898], ["In", 0.7427, 0.4977, 0.3867], ["Sb", 0.125, 0.125, 0.3368], ["Sb", 0.375, 0.375, 0.3368], ["Sb", 0.125, 0.625, 0.3368], ["Sb", 0.375, 0.875, 0.3368], ["Sb", 0.625, 0.125, 0.3368], ["Sb", 0.875, 0.375, 0.3368], ["Sb", 0.625, 0.625, 0.3368], ["Sb", 0.875, 0.875, 0.3368], ["In", 0.0, 0.0, 0.2887], ["In", 0.25, 0.25, 0.2887], ["In", 0.0, 0.5, 0.2887], ["In", 0.25, 0.75, 0.2887], ["In", 0.5, 0.0, 0.2887], ["In", 0.75, 0.25, 0.2887], ["In", 0.5, 0.5, 0.2887], ["In", 0.75, 0.75, 0.2887], ["Sb", 0.125, 0.375, 0.2406], ["Sb", 0.375, 0.125, 0.2406], ["Sb", 0.125, 0.875, 0.2406], ["Sb", 0.375, 0.625, 0.2406], ["Sb", 0.625, 0.375, 0.2406], ["Sb", 0.875, 0.125, 0.2406], ["Sb", 0.625, 0.875, 0.2406], ["Sb", 0.875, 0.625, 0.2406], ["In", 0.0, 0.25, 0.1925], ["In", 0.25, 0.0, 0.1925], ["In", 0.0, 0.75, 0.1925], ["In", 0.25, 0.5, 0.1925], ["In", 0.5, 0.25, 0.1925], ["In", 0.75, 0.0, 0.1925], ["In", 0.5, 0.75, 0.1925], ["In", 0.75, 0.5, 0.1925], ["Sb", 0.125, 0.125, 0.1443], ["Sb", 0.375, 0.375, 0.1443], ["Sb", 0.125, 0.625, 0.1443], ["Sb", 0.375, 0.875, 0.1443], ["Sb", 0.625, 0.125, 0.1443], ["Sb", 0.875, 0.375, 0.1443], ["Sb", 0.625, 0.625, 0.1443], ["Sb", 0.875, 0.875, 0.1443], ["In", 0.9985, 0.0009, 0.0965], ["In", 0.2574, 0.2422, 0.0924], ["In", 0.004, 0.4945, 0.0939], ["In", 0.2535, 0.7464, 0.0971], ["In", 0.4965, 0.0062, 0.0942], ["In", 0.7545, 0.2445, 0.0936], ["In", 0.5052, 0.4922, 0.0975], ["In", 0.7634, 0.7414, 0.096], ["Sb", 0.1306, 0.3642, 0.0408], ["Sb", 0.3821, 0.128, 0.0374], ["Sb", 0.1382, 0.8826, 0.0514], ["Sb", 0.3608, 0.6004, 0.0491], ["Sb", 0.6219, 0.3716, 0.0465], ["Sb", 0.8765, 0.1121, 0.0438], ["Sb", 0.6387, 0.8786, 0.0533], ["Sb", 0.8927, 0.6246, 0.0442], ["In", 0.0268, 0.2137, 0.9951], ["In", 0.2387, 0.0027, 0.9937], ["In", 0.0353, 0.7539, 0.9997], ["In", 0.2757, 0.4556, 0.9892], ["In", 0.4883, 0.2826, 0.988], ["In", 0.787, 0.9447, 0.9962], ["In", 0.5211, 0.7207, 0.023], ["In", 0.739, 0.5132, 0.0031], ["O", 0.8119, 0.4663, 0.7735], ["Dy", 0.0662, 0.6502, 0.5602], ["O", 0.137, 0.7243, 0.9522], ["O", 0.405, 0.8905, 0.8475], ["O", 0.6318, 0.6325, 0.9905], ["O", 0.3254, 0.1475, 0.5923], ["Dy", 0.844, 0.5022, 0.5573], ["O", 0.5497, 0.6279, 0.5693], ["O", 0.1342, 0.1035, 0.9629], ["O", 0.2367, 0.7816, 0.6756], ["Dy", 0.7184, 0.4082, 0.647], ["O", 0.9995, 0.4732, 0.8844], ["O", 0.8255, 0.0225, 0.9455], ["Dy", 0.9981, 0.1681, 0.6521], ["Dy", 0.4921, 0.9976, 0.7211], ["Dy", 0.8269, 0.9645, 0.6734], ["O", 0.3552, 0.9926, 0.7593], ["Zr", 0.6065, 0.6065, 0.6802], ["Dy", 0.4358, 0.693, 0.8532], ["Dy", 0.5853, 0.4388, 0.8497], ["O", 0.5673, 0.9834, 0.8919], ["O", 0.2132, 0.5162, 0.6632], ["Dy", 0.3946, 0.4983, 0.7564], ["Dy", 0.1175, 0.5871, 0.8995], ["O", 0.8459, 0.2802, 0.5214], ["Dy", 0.4222, 0.9138, 0.9104], ["Dy", 0.4012, 0.7675, 0.6597], ["O", 0.1452, 0.7492, 0.7543], ["Dy", 0.4618, 0.2557, 0.8006], ["Dy", 0.3449, 0.9257, 0.5591], ["O", 0.3541, 0.405, 0.6088], ["Dy", 0.9525, 0.7257, 0.8421], ["O", 0.9112, 0.8433, 0.9849], ["Dy", 0.6969, 0.7031, 0.8516], ["Dy", 0.8263, 0.2084, 0.5812], ["Dy", 0.9395, 0.4698, 0.8141], ["O", 0.0063, 0.4031, 0.7478], ["Dy", 0.5754, 0.9123, 0.6262], ["O", 0.876, 0.3919, 0.6645], ["O", 0.3457, 0.4023, 0.703], ["Zr", 0.5075, 0.7584, 0.7627], ["O", 0.8858, 0.0563, 0.8644], ["Dy", 0.2678, 0.1386, 0.743], ["Dy", 0.1604, 0.4001, 0.716], ["O", 0.572, 0.9062, 0.7617], ["O", 0.4778, 0.1002, 0.8294], ["O", 0.5655, 0.7758, 0.8178], ["O", 0.6528, 0.0052, 0.676], ["Dy", 0.1824, 0.6314, 0.802], ["Dy", 0.0349, 0.0098, 0.7412], ["O", 0.0297, 0.7818, 0.5989], ["O", 0.6516, 0.2713, 0.6933], ["O", 0.6993, 0.4933, 0.7093], ["Dy", 0.9629, 0.7595, 0.7487], ["Dy", 0.3095, 0.7113, 0.9574], ["Dy", 0.0151, 0.4397, 0.6307], ["O", 0.7387, 0.6105, 0.6462], ["O", 0.9572, 0.6724, 0.9062], ["O", 0.277, 0.8936, 0.9519], ["Dy", 0.2076, 0.3227, 0.8174], ["O", 0.5878, 0.2463, 0.9454], ["O", 0.1602, 0.267, 0.7558], ["O", 0.6156, 0.0633, 0.5968], ["O", 0.1827, 0.9893, 0.6977], ["Dy", 0.488, 0.1733, 0.5779], ["O", 0.7489, 0.6718, 0.9164], ["O", 0.542, 0.4783, 0.6483], ["O", 0.2959, 0.1835, 0.8069], ["O", 0.4648, 0.03, 0.5366], ["Dy", 0.5373, 0.4636, 0.5822], ["Dy", 0.2524, 0.8717, 0.7357], ["O", 0.8017, 0.8423, 0.8643], ["O", 0.5091, 0.3201, 0.5458], ["Dy", 0.4685, 0.2815, 0.6973], ["O", 0.8205, 0.129, 0.6484], ["O", 0.0121, 0.618, 0.7956], ["O", 0.7913, 0.6639, 0.5413], ["Dy", 0.0487, 0.0123, 0.8371], ["O", 0.3909, 0.6654, 0.7889], ["Zr", 0.2708, 0.4495, 0.5603], ["O", 0.8118, 0.4368, 0.9593], ["O", 0.4548, 0.5352, 0.8717], ["Dy", 0.0172, 0.3152, 0.5403], ["O", 0.9984, 0.489, 0.5261], ["Dy", 0.9027, 0.6867, 0.6523], ["O", 0.1658, 0.0002, 0.7822], ["Dy", 0.318, 0.0205, 0.8223], ["O", 0.0159, 0.5561, 0.6795], ["O", 0.8886, 0.9215, 0.7333], ["Dy", 0.8435, 0.5328, 0.9049], ["Dy", 0.1103, 0.8737, 0.6448], ["O", 0.0964, 0.6694, 0.4964], ["Dy", 0.2376, 0.277, 0.6309], ["O", 0.977, 0.1016, 0.7902], ["O", 0.1498, 0.135, 0.6312], ["O", 0.8109, 0.7537, 0.7925], ["O", 0.8338, 0.257, 0.7713], ["O", 0.8439, 0.8863, 0.5157], ["Dy", 0.8728, 0.8071, 0.924], ["O", 0.2136, 0.3009, 0.8839], ["O", 0.0364, 0.9716, 0.5427], ["O", 0.6938, 0.1655, 0.8866], ["O", 0.9477, 0.5809, 0.5995], ["Zr", 0.3652, 0.5106, 0.6574], ["Dy", 0.9132, 0.9077, 0.5824], ["O", 0.3681, 0.6331, 0.6222], ["O", 0.2976, 0.365, 0.509], ["O", 0.8525, 0.3061, 0.8702], ["Dy", 0.6896, 0.3504, 0.7526], ["O", 0.2098, 0.5145, 0.851], ["O", 0.7103, 0.0245, 0.823], ["Dy", 0.7448, 0.3025, 0.9231], ["O", 0.576, 0.7438, 0.6501], ["Zr", 0.6594, 0.1565, 0.6512], ["Dy", 0.1515, 0.6479, 0.6984], ["Dy", 0.1281, 0.0907, 0.5697], ["Dy", 0.5568, 0.9543, 0.8249], ["O", 0.612, 0.6795, 0.7337], ["O", 0.4498, 0.1643, 0.7406], ["O", 0.3118, 0.7944, 0.5242], ["Dy", 0.969, 0.0655, 0.9213], ["O", 0.562, 0.7412, 0.8921], ["O", 0.7094, 0.8593, 0.9492], ["O", 0.3066, 0.1965, 0.6824], ["O", 0.6441, 0.1192, 0.5017], ["O", 0.6297, 0.5749, 0.8155], ["Dy", 0.3426, 0.4252, 0.8897], ["O", 0.3751, 0.3651, 0.9582], ["Dy", 0.2973, 0.0525, 0.6471], ["O", 0.8601, 0.6548, 0.7192], ["O", 0.4378, 0.6061, 0.6977], ["Dy", 0.223, 0.1419, 0.9059], ["O", 0.8233, 0.0457, 0.5669], ["O", 0.0978, 0.3192, 0.6634], ["Dy", 0.7391, 0.6141, 0.7679], ["O", 0.5048, 0.1881, 0.6436], ["O", 0.464, 0.3116, 0.8668], ["O", 0.0026, 0.1544, 0.7157], ["O", 0.5179, 0.3772, 0.7514], ["O", 0.4731, 0.7708, 0.9659], ["O", 0.1461, 0.3725, 0.5818], ["Zr", 0.6266, 0.7353, 0.9437], ["O", 0.6383, 0.2948, 0.8116], ["O", 0.3788, 0.0795, 0.9121], ["O", 0.6563, 0.8533, 0.5742], ["O", 0.4314, 0.952, 0.6615], ["Dy", 0.0127, 0.3032, 0.8852], ["O", 0.0722, 0.1434, 0.8787], ["O", 0.124, 0.7186, 0.8572], ["Dy", 0.6876, 0.9923, 0.5435], ["Zr", 0.9854, 0.2472, 0.7653], ["O", 0.1314, 0.196, 0.519], ["O", 0.4288, 0.8301, 0.5957], ["O", 0.0108, 0.9038, 0.9012], ["O", 0.9536, 0.2322, 0.9424], ["O", 0.2165, 0.5389, 0.7483], ["O", 0.912, 0.3689, 0.587], ["O", 0.259, 0.5448, 0.9389], ["O", 0.8382, 0.5925, 0.8435], ["O", 0.351, 0.3926, 0.8017], ["O", 0.6897, 0.2678, 0.6111], ["O", 0.9948, 0.1863, 0.5838], ["O", 0.2201, 0.5904, 0.5629], ["O", 0.2042, 0.9894, 0.87], ["O", 0.6959, 0.4393, 0.8935], ["Dy", 0.3932, 0.6763, 0.5625], ["Dy", 0.8917, 0.4874, 0.7149], ["Dy", 0.7344, 0.0001, 0.8918], ["O", 0.0229, 0.7719, 0.687], ["O", 0.7011, 0.4749, 0.5858], ["Dy", 0.7793, 0.1905, 0.831], ["Dy", 0.6821, 0.695, 0.5918], ["O", 0.413, 0.8232, 0.7231], ["O", 0.3235, 0.749, 0.8987], ["O", 0.9832, 0.8718, 0.8059], ["O", 0.9792, 0.9855, 0.6407], ["Dy", 0.1659, 0.8433, 0.9001], ["O", 0.2202, 0.9521, 0.601], ["Dy", 0.8232, 0.919, 0.7998], ["O", 0.4085, 0.5128, 0.5394], ["O", 0.0311, 0.3194, 0.8197], ["O", 0.8218, 0.8333, 0.6338], ["Dy", 0.5211, 0.1608, 0.8916]]}, "definitions": "The barrier for holes is the channel's valence edge less the insulator's, and that for electrons is the insulator's conduction edge less the channel's. By our own rule, the glass's valence edge passes over one filled level for every 20 anions, which in oxides usually puts it 0.2 to 0.7 eV under the highest, and with nitrogen can put it further. Its conduction edge passes over up to as many empty levels that are spread over fewer than ten atoms.", "notes_on_the_results": {"caveats": ["The channel has next to no gap in this calculation, and any that the real one has would lower the barrier for electrons."]}, "run_times": ["r²SCAN and HSE06 on the channel's crystal in our DFT code (8 atoms): 59 s on 16 vCPUs (AMD EPYC).", "melt, quench and vibrations of the glass with PET-MAD, 6 runs (97 atoms): 783 to 2,592 s each on 4 vCPUs (AMD EPYC, Intel Xeon).", "r²SCAN relaxation of the glass in our DFT code, 6 runs (97 atoms): 137 to 662 s each on 16 vCPUs (AMD EPYC, Intel Xeon).", "levels of the glass in our DFT code, once with HSE06 and twice with dielectric-dependent PBE0, 6 runs (97 atoms): 318 to 1,573 s each on 16 vCPUs (Intel Xeon).", "melt and quench of the insulator on the channel with PET-MAD, 10 runs (271 atoms): 553 to 1,499 s each on 16 vCPUs (AMD EPYC, Intel Xeon).", "r²SCAN relaxation of the stack in our DFT code, 10 runs (271 atoms): 380 to 994 s each on 16 vCPUs (Intel Xeon)."]}